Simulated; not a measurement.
{"material": "amorphous Al₉₃Sr₇ oxynitride with 30% N", "family": "amorphous high-κ oxides", "design": {"base": "Al", "second": "Sr", "second_percent": 7, "third": null, "third_percent": 0, "fourth": null, "fourth_percent": 0, "nitrogen": 30}, "nominal_atomic_percent": {"Al": 40.9, "N": 16.81, "O": 39.22, "Sr": 3.08}, "method": "The learned potential PET-MAD-S 1.6 cooled 6 melts of about 99 atoms (starting temperature 3500 to 3900 K) at 78 to 87 K/ps, with its pressure corrected to DFT's, to 45% of their starting temperature, and then to 300 K in a few ps. r²SCAN+rVV10 then relaxed each glass's atoms and volume at 0 K. Springs kept the hot anions from pairing. So fast a quench leaves more disorder than a real glass has, and the composition may really crystallise or unmix. VASP then calculated the cells in r²SCAN+rVV10 at one k-point, without spin. A cell counts as relaxed if no force is over 0.15 eV/Å. A learned potential proposes how the ions follow a strain or a field, and directions in which it slides are pinned. That can leave one cell's modulus a fifth too high. The moduli are Voigt's averages, an upper bound. Neighbours are counted within 1.32 times the cation's usual distance to its three nearest anions, and their means are over the cations. The mean bond length averages each kind of bond's median. The formation energy is from the elements' crystals and molecules, whose runs had their own cutoff and k-meshes, with no correction. The electrons' responses are plain r²SCAN's. The spectrum is of independent electrons on a finer mesh, with the empty bands raised by HSE06's shift. Tauc's line is fitted where α is 30,000 to 200,000 per cm, and no gap is given where it ends well below the cells' lowest transitions. The index is at 633 nm, from ε∞ in a finite field, with that spectrum's dispersion.", "check_against_measurements": {"summary": "Against measurements on dense films and bulk glasses of oxides and oxynitrides, this method's mean error, and its root-mean-square error in a change, were: density 1% low and 5% (45 cases); Young's modulus 18% low and 21% (29 cases); index 1% high and 3% (34 cases); dielectric constant κ 3% low and 37% (76 cases); Tauc gap 13% low and 23% (31 cases, and 1 with no value). Over amorphous materials of all sorts, they were 1% high and 2% for 50 bond lengths, and 1% high and 13% for 53 coordination numbers. No formation energy or thermal conductivity was compared.", "properties": {"density": {"bar": "met", "least_change_taken_as_resolved": "12%"}, "Young's modulus": {"bar": "missed, with an error in a change of 21% (23% among films), against a bar of 11% and 64% for predicting no change", "least_change_taken_as_resolved": "26%"}, "refractive index": {"bar": "missed, with an error in a change of 4.1% among films, against a bar of 3.5% and 19% for predicting no change", "least_change_taken_as_resolved": "7%"}, "dielectric constant κ": {"bar": "missed, with an error in a change of 37% (45% among films), against a bar of 15% and 90% for predicting no change", "least_change_taken_as_resolved": "57%"}, "Tauc gap": {"bar": "missed, with an error in a change of 23%, against a bar of 9% and 39% for predicting no change", "least_change_taken_as_resolved": "26%"}, "mean bond length": {"bar": "missed, with an error in a change of 2.7% among films, against a bar of 2% and 22% for predicting no change", "least_change_taken_as_resolved": "4%"}, "mean coordination number": {"bar": "missed, with an error in a change of 13% (15% among films), against a bar of 10% and 69% for predicting no change", "least_change_taken_as_resolved": "17%"}}}, "density_g_per_cm3": {"mean": 3.275, "standard_error": 0.011, "cells": 6}, "youngs_modulus_gpa": {"mean": 172.749, "standard_error": 5.479, "cells": 6}, "refractive_index": {"mean": 1.82, "standard_error": 0.004, "cells": 4}, "static_dielectric_constant": {"mean": 9.148, "standard_error": 0.219, "cells": 4}, "tauc_gap_ev": {"mean": 4.436, "standard_error": 0.118, "cells": 4}, "mean_coordination": {"mean": 4.515, "standard_error": 0.037, "cells": 6}, "mean_bond_length_angstrom": {"mean": 1.927, "standard_error": 0.006, "cells": 6}, "formation_energy_ev_per_atom": {"mean": -2.612, "standard_error": 0.005, "cells": 6}, "reuss_lower_bound_on_youngs_modulus_gpa": 166.419, "neighbours": {"Al": {"N": {"number": 1.533, "median_distance_angstrom": 1.877}, "O": {"number": 2.77, "median_distance_angstrom": 1.811}}, "N": {"Al": {"number": 3.74, "median_distance_angstrom": 1.877}, "Sr": {"number": 0.29, "median_distance_angstrom": 2.852}}, "O": {"Al": {"number": 2.889, "median_distance_angstrom": 1.811}, "Sr": {"number": 0.444, "median_distance_angstrom": 2.605}}, "Sr": {"N": {"number": 1.611, "median_distance_angstrom": 2.852}, "O": {"number": 5.778, "median_distance_angstrom": 2.605}}}, "spectrum": {"note": "Near and below the gap it includes the defect states that so fast a quench leaves.", "photon_energy_ev": [3.4, 3.9, 4.4, 4.9, 5.4, 5.9, 6.4, 6.9, 7.4], "epsilon_2": [0.0, 0.009, 0.023, 0.159, 0.261, 0.499, 0.779, 1.086, 1.478]}, "notes_on_the_results": {"remarks": ["HSE06's highest filled and lowest empty levels at Γ, which may be a defect's, lie 3.98, 4.22, 3.95, 3.87 eV apart in the cells. It puts the six levels on each side of the gap 0.91 eV further apart, on average, than r²SCAN does.", "Tauc's line is fitted to the cells' mean r²SCAN spectrum of independent electrons, raised by that much, where α is 30,000 to 200,000 cm⁻¹. α first reaches 10,000 cm⁻¹ at 4.75 eV and 100,000 cm⁻¹ at 6.25 eV.", "The cells' own indices are 1.824, 1.809, 1.826, 1.821, and those cells' mean density is 3.265 g/cm³."]}, "run_times": ["melt and quench on the learned potential PET-MAD-S 1.6 (with VASP's single points, to correct its pressure), 6 runs (98 to 100 atoms): 4,110 to 6,806 s each on 4 vCPUs (AMD EPYC, Intel Xeon).", "r²SCAN+rVV10 relaxation in VASP, 6 runs (98 to 100 atoms): 275 to 511 s each on 16 vCPUs (AMD EPYC, Intel Xeon).", "r²SCAN response to a field in VASP, 4 runs (98 to 100 atoms): 766 to 903 s each on 16 vCPUs (AMD EPYC).", "r²SCAN+rVV10 force constants in VASP, 4 runs (98 to 100 atoms): 467 to 873 s each on 16 vCPUs (AMD EPYC, Intel Xeon).", "r²SCAN+rVV10 elastic constants in VASP, 6 runs (98 to 100 atoms): 464 to 1,446 s each on 16 vCPUs (AMD EPYC, Intel Xeon).", "HSE06 levels in VASP, 4 runs (98 to 100 atoms): 77 to 100 s each on 16 vCPUs (AMD EPYC, Intel Xeon).", "r²SCAN optical spectrum in VASP, 4 runs (98 to 100 atoms): 294 to 561 s each on 16 vCPUs (AMD EPYC, Intel Xeon)."]}